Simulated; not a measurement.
{"reaction": "InEt3 + HF → InEt2F + C2H6", "what": "Exchange of Et in triethylindium with HF, in the gas", "ligands": {"Et": "ethyl"}, "about": "Each species is calculated as one uncharged molecule in vacuum, in its lowest form found, whatever its form in a real solid, liquid or vapour. Molecules are chosen to fill series, and some have never been made.", "series": ["Exchange of Et in MEt3 with HF, in the gas", "Exchange of X in InX3 with HF, in the gas", "Exchange of Et in InEt3 with a co-reactant, in the gas"], "method": {"program": "The DFT code, in Gaussian basis sets, with all electrons and scalar relativity (X2C).", "structures": "Shapes, conformers and spins were searched with the learned potential OrbMol-v2. The lowest few of each spin were then relaxed in PBE0-D3(BJ), which also gave the harmonic vibrations. That used x2c-TZVPPall on C and H, and the energies' basis on other atoms.", "energies": "Single points on those structures, each with a search for lower electronic states, in x2c-TZVPPall (quadruple zeta from K on) with added diffuse functions, and with no counterpoise correction. Open shells are unrestricted, and so is a singlet where that lowers it. Each species has the spin that is lowest in ωB97M-V, which is the main method. ωB97M(2) is a double hybrid.", "CCSD(T)": "On restricted Hartree–Fock orbitals, in x2c-TZVPPall, plus MP2's change on going to x2c-QZVPPall with added diffuse functions. Hf to Hg instead have cc-pwCVTZ-PP and cc-pwCVQZ-PP, with core potentials. The valence is correlated, with any shells just under it, and the rest is frozen. It isn't extrapolated to a complete basis.", "thermal_terms": "An ideal gas at 1 bar, of rigid rotors with PBE0-D3(BJ)'s unscaled harmonic vibrations. The entropy of modes under about 100 cm⁻¹ is damped by Grimme's formula. Only one conformer counts, so entropies and free energies of floppy molecules are rough. All the methods share these terms, and the spin–orbit shift.", "charges_and_bond_orders": "Intrinsic charges and spin populations come from the DFT code's own form of intrinsic atomic orbitals, and bond orders are Wiberg–Mayer indices in similar orbitals.", "spin_orbit_coupling": "Its shift is that of self-consistent two-component PBE0, in a triple-zeta basis with spin–orbit core potentials on heavy atoms. A light degenerate radical has its first-order lowering instead, and a free F, Cl or Br atom has its hydride's shift plus that lowering (an atom's from the DFT code's built-in PBE atom)."}, "check_against_measurements": "This reaction counts as unchecked, as the check had too few cases like it. On 30 measured exchange enthalpies (nearly all the mean, per ligand, of replacing all of a centre's halides, methyls or hydrides with HF or water), ωB97M-V is off by a mean of 5 kJ/mol (11%), and passes the marks that were set beforehand.", "check_of_the_search": "Of 139 random reactions that were searched again, with 2.5 times the effort and other random starts, 0 of 263 species and 2 of 32 saddles came out over 4 kJ/mol lower. The largest fall in a barrier was 41 kJ/mol (13%). The reaction enthalpies moved by a mean of 0.1 kJ/mol (0.04%). That leaves out 1 whose repeat hadn't ended.", "products_less_reactants": {"enthalpy_at_298_K_kJ_per_mol": {"ωB97M-V": -125.0, "PBE0-D3(BJ)": -121.4, "r²SCAN-D4": -138.3, "ωB97M(2)": -126.6, "CCSD(T)": -118.7}, "agreement": "The 5 values agree on its sign. They span 20 kJ/mol, or 16% of ωB97M-V's.", "its_parts_kJ_per_mol": {"ωB97M-V electronic energy": -131.2, "spin–orbit shift": 0.3, "PBE0-D3(BJ) zero-point energy": 9.8, "heating to 298 K": -4.0}, "PBE0-D3(BJ)_entropy_at_298_K_J_per_mol_K": 7, "ωB97M-V_Gibbs_energy_at_1_bar_kJ_per_mol": {"298 K": -127, "500 K": -129, "700 K": -131}, "D3(BJ)_dispersion's_part_of_PBE0's_value_kJ_per_mol": 7.1}, "barrier": {"path": "One step, in the reactant's spin, in which one molecule of the co-reactant binds to the centre, and passes a hydrogen to the leaving ligand's donor atom. No other mechanism was searched, and one may be faster. Any complex of the two reactants isn't calculated here. Where a Lewis acid meets a base such as NH3 or H2O, the barrier from their complex can be higher by 100 kJ/mol or more.", "search": "It's the lowest found in 32 tries with the learned potential OrbMol-v2, refined in PBE0-D3(BJ). Only the potential's own saddle, which lies close by, was followed downhill to both sides.", "check_against_measurements": "This kind of step is unchecked, as the check had no such case. A check on 9 measured activation energies (of β-hydride elimination from alkyls of B, Al and Ga, and of the decay of SiH4, Si2H6 and GeH4) missed its marks, as only 5 gave a saddle in PBE0. With ωB97M-V added for such saddles, 9 of the same cases give one, and ωB97M-V is off by a mean of 10 kJ/mol (6.3%), and most on Si2H6, whose saddle lies under its products. Its changes between like molecules are 83% off, and too few are clear for a verdict.", "notes": ["The saddle lies below the separate reactants, which first bind to each other."], "from_the_separate_reactants_to_the_saddle_without_tunnelling": {"enthalpy_at_298_K_kJ_per_mol": {"ωB97M-V": -5.3, "PBE0-D3(BJ)": -9.8, "r²SCAN-D4": -25.1, "ωB97M(2)": -1.5, "CCSD(T)": 3.3}, "agreement": "The 5 values leave its sign open, as at least one is within 4 kJ/mol of zero. They span 28 kJ/mol, or 534% of ωB97M-V's.", "its_parts_kJ_per_mol": {"ωB97M-V electronic energy": -1.1, "spin–orbit shift": 0.3, "PBE0-D3(BJ) zero-point energy": 1.2, "heating to 298 K": -5.7}, "PBE0-D3(BJ)_entropy_at_298_K_J_per_mol_K": -148, "ωB97M-V_Gibbs_energy_at_1_bar_kJ_per_mol": {"298 K": 39, "500 K": 69, "700 K": 99}, "D3(BJ)_dispersion's_part_of_PBE0's_value_kJ_per_mol": -8.5}, "saddle_in_PBE0-D3(BJ)": {"imaginary_wavenumber_cm⁻¹": 667, "breaking": [{"bond": "F–H", "length_Å": 1.092, "order": 0.43}, {"bond": "In–C", "length_Å": 2.376, "order": 0.46}], "forming": [{"bond": "C–H", "length_Å": 1.507, "order": 0.32}, {"bond": "In–F", "length_Å": 2.337, "order": 0.21}], "moving_hydrogen's_intrinsic_charge_e": 0.38, "centre's_intrinsic_charge_e": 1.03, "atoms_Å": "In 0.000 0.000 0.000; C -1.100 2.996 1.003; C 0.197 2.278 0.648; H -1.338 2.877 2.062; H -1.055 4.070 0.799; H -1.950 2.598 0.444; H 1.051 2.734 1.165; H 0.449 2.459 -0.408; C -2.738 -0.473 1.342; C -2.098 -0.492 -0.041; H -3.805 -0.711 1.288; H -2.275 -1.197 2.015; H -2.644 0.504 1.819; H -2.212 -1.469 -0.514; H -2.581 0.232 -0.703; C 3.072 0.140 -0.229; C 1.897 -0.656 -0.781; H 4.026 -0.228 -0.620; H 3.002 1.198 -0.490; H 3.120 0.081 0.860; H 1.993 -1.717 -0.539; H 1.854 -0.595 -1.871; F 0.484 0.279 2.270; H 0.403 1.180 1.659"}}, "rates": {"method": "Transition-state theory for this one path, with no tunnelling or recrossing, for a free precursor molecule in 100 Pa of the co-reactant. It's capped where the step or its reverse would outrun the collisions of hard spheres 5 Å across. Where the two bind by over about 90 kJ/mol, most of the precursor can be held as their complex, and reacts more slowly than this. It's the forward rate alone, in the high-pressure limit, so a small molecule at a reactor's pressure can be far slower, and a surface far faster. The rates aren't checked against measurements, and an error of 10 kJ/mol changes one 8-fold at 300 °C. The methods share their entropies, whose error can be tenfold too, and isn't in the spread.", "200 °C": {"log10_of_the_rate_per_s": {"ωB97M-V": 2.8, "PBE0-D3(BJ)": 3.3, "r²SCAN-D4": 5.0, "ωB97M(2)": 2.4, "CCSD(T)": 1.9}, "spread_across_methods_in_powers_of_ten": 3.1, "in_ωB97M-V": {"set_by": "the saddle", "ΔH_kJ_per_mol": -7, "log10_of_the_prefactor_of_exp(−ΔH/RT)_per_s": 2.1}}, "300 °C": {"log10_of_the_rate_per_s": {"ωB97M-V": 2.8, "PBE0-D3(BJ)": 3.2, "r²SCAN-D4": 4.6, "ωB97M(2)": 2.4, "CCSD(T)": 2.0}, "spread_across_methods_in_powers_of_ten": 2.6, "in_ωB97M-V": {"set_by": "the saddle", "ΔH_kJ_per_mol": -7, "log10_of_the_prefactor_of_exp(−ΔH/RT)_per_s": 2.2}}, "400 °C": {"log10_of_the_rate_per_s": {"ωB97M-V": 2.8, "PBE0-D3(BJ)": 3.1, "r²SCAN-D4": 4.3, "ωB97M(2)": 2.5, "CCSD(T)": 2.1}, "spread_across_methods_in_powers_of_ten": 2.2, "in_ωB97M-V": {"set_by": "the saddle", "ΔH_kJ_per_mol": -7, "log10_of_the_prefactor_of_exp(−ΔH/RT)_per_s": 2.3}}}, "species": [{"species": "InEt3", "name": "triethylindium", "formula": "C6H15In", "spin": "singlet", "starts_relaxed": {"by the learned potential": 32, "by DFT, until clearly higher": 3}, "in_PBE0-D3(BJ)": {"bonds_to_the_centre": [{"ligand": "Et", "count": 3, "distances_Å": {"In–C": 2.179}, "bond_order": 0.83, "relaxed_force_constant_N_per_m": 174, "ligand's_intrinsic_charge_e": -0.31}], "angles_degrees": {"C–In–C": [120]}, "centre's_charge_e": {"intrinsic": 0.94, "Bader": 1.2}, "dipole_moment_D": 0.06, "highest_filled_level_eV": -6.42, "orbital_gap_eV": 5.51, "zero_point_energy_kJ_per_mol": 505.0, "entropy_at_298_K_J_per_mol_K": 463, "strongest_harmonic_infrared_bands_[cm⁻¹,km/mol]": [[484, 91], [3023, 200], [3037, 52], [3084, 103], [3106, 122]], "atoms_Å": "In 0.000 0.000 0.000; C -1.177 2.696 1.109; C 0.153 2.005 0.838; H -1.796 2.124 1.804; H -1.046 3.693 1.542; H -1.763 2.819 0.195; H 0.740 1.920 1.759; H 0.771 2.600 0.158; C -1.951 -2.257 -0.988; C -1.944 -0.967 -0.178; H -2.946 -2.712 -1.033; H -1.630 -2.090 -2.019; H -1.274 -3.004 -0.567; H -2.639 -0.236 -0.601; H -2.301 -1.150 0.841; C 3.069 -0.205 -0.645; C 1.798 -1.044 -0.652; H 3.945 -0.779 -0.968; H 2.990 0.657 -1.312; H 3.292 0.187 0.350; H 1.909 -1.920 -0.004; H 1.600 -1.446 -1.650"}}, {"species": "HF", "name": "hydrogen fluoride", "formula": "HF", "smiles": "F", "spin": "singlet"}, {"species": "InEt2F", "name": "diethylfluoroindium", "formula": "C4H10FIn", "spin": "singlet", "starts_relaxed": {"by the learned potential": 32, "by DFT, until clearly higher": 3}, "in_PBE0-D3(BJ)": {"bonds_to_the_centre": [{"ligand": "Et", "count": 2, "distances_Å": {"In–C": 2.149}, "bond_order": 0.84, "relaxed_force_constant_N_per_m": 187, "ligand's_intrinsic_charge_e": -0.25}, {"ligand": "F", "count": 1, "distances_Å": {"In–F": 1.991}, "bond_order": 0.58, "relaxed_force_constant_N_per_m": 266, "ligand's_intrinsic_charge_e": -0.65}], "angles_degrees": {"C–In–C": [149], "C–In–F": [106]}, "centre's_charge_e": {"intrinsic": 1.15, "Bader": 1.38}, "dipole_moment_D": 3.65, "highest_filled_level_eV": -7.11, "orbital_gap_eV": 6.04, "zero_point_energy_kJ_per_mol": 343.5, "entropy_at_298_K_J_per_mol_K": 416, "strongest_harmonic_infrared_bands_[cm⁻¹,km/mol]": [[533, 81], [1201, 37], [3037, 94], [3102, 56], [3133, 38]], "atoms_Å": "In 0.000 0.000 0.000; C -0.628 -0.120 3.002; C -0.295 -1.056 1.848; H 0.207 0.541 3.241; H -0.866 -0.683 3.910; H -1.480 0.518 2.769; H -1.111 -1.760 1.666; H 0.592 -1.659 2.055; C 1.150 1.505 -2.413; C 0.901 0.076 -1.949; H 0.242 2.107 -2.365; H 1.898 2.007 -1.796; H 1.515 1.527 -3.444; H 1.818 -0.516 -1.940; H 0.206 -0.438 -2.620; F -1.060 1.677 0.164"}}, {"species": "C2H6", "name": "ethane", "formula": "C2H6", "smiles": "CC", "spin": "singlet"}], "run_times": ["search over shapes, conformers and spins, with the learned potential OrbMol-v2, 4 runs (2 to 22 atoms): 10 to 313 s each on 4 vCPUs (AMD EPYC, Intel Xeon).", "PBE0-D3(BJ) relaxations and vibrations, in the DFT code, 2 runs (16 to 22 atoms): 109 to 165 s each on 8 vCPUs (AMD EPYC).", "single points in four functionals, with PBE0's charges and bond orders, in the DFT code, 3 runs (16 to 24 atoms): 57 to 101 s each on 8 vCPUs (AMD EPYC).", "PBE0-D3(BJ) relaxations and vibrations, in the DFT code, 2 runs (2 to 8 atoms): 4 to 12 s each on 4 vCPUs (AMD EPYC).", "single points in four functionals, with PBE0's charges and bond orders, in the DFT code, 2 runs (2 to 8 atoms): 9 to 19 s each on 4 vCPUs (AMD EPYC).", "PBE0 single points without and with spin–orbit coupling, in the DFT code, 2 runs (22 to 24 atoms): 8 to 10 s each on 8 vCPUs (AMD EPYC).", "CCSD(T) in a triple-zeta basis, and MP2 in a quadruple-zeta one, in the DFT code, 2 runs (22 to 24 atoms): 199 to 326 s each on 32 vCPUs (AMD EPYC).", "PBE0 single points without and with spin–orbit coupling, in the DFT code, 3 runs (2 to 16 atoms): 3 to 8 s each on 4 vCPUs (AMD EPYC).", "CCSD(T) in a triple-zeta basis, and MP2 in a quadruple-zeta one, in the DFT code, 2 runs (2 to 8 atoms): 3 to 8 s each on 4 vCPUs (AMD EPYC).", "CCSD(T) in a triple-zeta basis, and MP2 in a quadruple-zeta one, in the DFT code (16 atoms): 75 s on 16 vCPUs (AMD EPYC).", "search for the saddle point, with the learned potential OrbMol-v2 (24 atoms): 441 s on 4 vCPUs (AMD EPYC).", "PBE0-D3(BJ) saddle search and vibrations, in the DFT code (24 atoms): 116 s on 8 vCPUs (AMD EPYC)."]}